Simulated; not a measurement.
{"formula": "NaBa4B10O18ClF2", "space_group": "P2_1/c", "property": "relaxed structure and formation energy", "method": {"name": "r²SCAN", "program": "dft", "known_error": "On oxides and halides in our tests, it missed measured formation enthalpies by 0.07 eV per atom and volumes by 1% on average. Its competing phases and elements may have used any of our builds. Put on one zero, their energies agreed within 0.13 meV per atom in nine of ten, but about one magnetic run in fifty ended in another state."}, "notes": ["A learned potential took the relaxation's first steps, and DFT finished it. No distortion of lower symmetry was looked for, except any that an order of spins or orbitals brings, so the crystal may be unstable against one.", "The hull is built from a list of measured and predicted phases of these elements, in the same method. Most of those were relaxed by a learned potential and then loosely by DFT, which in a few left the potential's cell as it was.", "A label such as Ba1 counts that element's sites, in the structure's order.", "Our list of phases has no other structure of this formula, so none was compared.", "The gap in r²SCAN is typically 20 to 30% too narrow, by our tests."], "values": {"formation_energy_eV_per_atom": -2.917, "energy_above_hull_meV_per_atom": 0, "cohesive_energy_eV_per_atom": 6.4, "band_gap_eV": 5.71, "gap_is_direct": true, "least_direct_gap_eV": 5.71, "density_g_per_cm3": 3.91, "volume_Å3_per_atom": 12.3, "magnetic_order": "none", "dimensions_of_bonding": 3, "is_polar": false, "nearest_neighbours_Å": {"B–O": 1.35, "Na–F": 2.26, "Ba–F": 2.61, "Ba–O": 2.65, "Ba–Cl": 3.25}, "neighbours": {"Na": "2 F at 2.26 Å and 4 O (2 at 2.43 and 2 at 2.54 Å) [NaF₂O₄ octahedron, angles 77 to 103°]", "Ba1": "2 F at 2.61 and 2.78 Å, 6 O at 2.67 to 3.04 Å and 1 Cl at 3.50 Å [1 more O at 3.51 Å]", "Ba2": "9 O (7 at 2.65 to 3.08 and 2 at 3.61 Å), 1 F at 2.70 Å and 1 Cl at 3.25 Å [1 more O at 3.94 Å]", "B1, B2 and B5": "4 O at 1.45 to 1.53 Å", "B3 and B4": "3 O at 1.35 to 1.38 Å", "O1, O5, O7 and O8": "2 B at 1.38 to 1.49 Å (119 to 128° apart) and 2 Ba at 2.65 to 3.04 Å", "O2 and O3": "2 B at 1.37 to 1.53 Å (119 to 120° apart), 1 Na at 2.43 to 2.54 Å and 1 Ba at 2.67 to 2.80 Å", "O4 and O6": "2 B at 1.35 to 1.49 Å (134 to 143° apart) and 1 Ba at 2.86 to 3.08 Å", "O9": "2 B at 1.36 and 1.48 Å (123° apart) and 3 Ba (1 at 2.92 and 2 at 3.61 Å)", "Cl": "4 Ba (2 at 3.25 and 2 at 3.50 Å)", "F": "1 Na at 2.26 Å and 3 Ba (1 at 2.61, 1 at 2.70 and 1 at 2.78 Å)"}, "shortest_distances_of_other_pairs_Å": {"Ba–B": 3.28}, "lowest_mixture_of_other_formulas": [{"formula": "Ba2B5O9Cl", "space_group": "Pnn2", "share_of_atoms": 0.472, "formation_energy_eV_per_atom": -2.865, "structure_is_from": "the Materials Project"}, {"formula": "Ba3B6O11F2", "space_group": "P2_1", "share_of_atoms": 0.393, "formation_energy_eV_per_atom": -3.041, "structure_is_from": "the Materials Project"}, {"formula": "NaBaB9O15", "space_group": "R3c", "share_of_atoms": 0.052, "formation_energy_eV_per_atom": -2.695, "structure_is_from": "the Materials Project"}, {"formula": "Na3B7O12", "space_group": "P-1", "share_of_atoms": 0.044, "formation_energy_eV_per_atom": -2.548, "structure_is_from": "the Materials Project"}, {"formula": "NaF", "space_group": "Fm-3m", "share_of_atoms": 0.04, "formation_energy_eV_per_atom": -2.951, "structure_is_from": "the Materials Project"}], "energy_above_that_mixture_meV_per_atom": -2}, "measured": ["Measured at an unlisted temperature: a = 6.740 Å, b = 11.422 Å, c = 13.090 Å and β = 119.06° (Yu et al., Crystal Growth & Design, 2013; COD 4507947). The relaxed volume is 0.6% larger. In the measured cell, the relaxed fractional coordinates put every atom within 0.06 Å of its measured place.", "Measured: volume 12.23 Å³/atom (296 K, diffraction)."], "structure": {"cell": {"a": 6.74, "b": 11.453, "c": 13.118, "beta": 118.99}, "sites": [["Na", "2a", 0, 0, 0], ["Ba", "4e", 0.3023, 0.0319, 0.8034], ["Ba", "4e", 0.3595, 0.2049, 0.5309], ["B", "4e", 0.053, 0.2012, 0.1947], ["B", "4e", 0.1607, 0.7188, 0.6993], ["B", "4e", 0.2172, 0.7274, 0.5263], ["B", "4e", 0.2556, 0.0088, 0.2562], ["B", "4e", 0.4821, 0.191, 0.2877], ["O", "4e", 0.0404, 0.2487, 0.2943], ["O", "4e", 0.0549, 0.0678, 0.196], ["O", "4e", 0.0775, 0.6996, 0.5709], ["O", "4e", 0.1531, 0.7327, 0.4117], ["O", "4e", 0.2644, 0.24, 0.1989], ["O", "4e", 0.2698, 0.6091, 0.764], ["O", "4e", 0.3429, 0.695, 0.2472], ["O", "4e", 0.4455, 0.7432, 0.6023], ["O", "4e", 0.4566, 0.0672, 0.3111], ["Cl", "2c", 0, 0, 0.5], ["F", "4e", 0.3392, 0.0596, 0.0224]], "relaxed_in": "r²SCAN", "before_relaxation": {"source": "a measured one from the Crystallography Open Database", "space_group": "P2_1/c", "cell": {"a": 6.74, "b": 11.422, "c": 13.09, "beta": 119.06}, "sites": [["Na", "2a", 0, 0, 0], ["Ba", "4e", 0.3014, 0.0304, 0.8037], ["Ba", "4e", 0.3561, 0.2039, 0.5314], ["B", "4e", 0.0514, 0.2013, 0.1979], ["B", "4e", 0.1608, 0.7182, 0.6971], ["B", "4e", 0.2189, 0.7275, 0.5236], ["B", "4e", 0.2575, 0.0096, 0.2586], ["B", "4e", 0.4796, 0.1917, 0.2898], ["O", "4e", 0.0367, 0.2492, 0.2961], ["O", "4e", 0.0568, 0.0683, 0.1992], ["O", "4e", 0.0791, 0.6997, 0.5688], ["O", "4e", 0.1548, 0.7305, 0.4092], ["O", "4e", 0.2622, 0.2415, 0.2011], ["O", "4e", 0.2735, 0.6079, 0.7612], ["O", "4e", 0.3478, 0.6966, 0.2471], ["O", "4e", 0.4461, 0.7436, 0.5998], ["O", "4e", 0.4552, 0.0672, 0.3115], ["Cl", "2c", 0, 0, 0.5], ["F", "4e", 0.338, 0.0601, 0.0218]]}}, "notes_on_the_results": {"notes": ["Through its 4 O and 2 F, Na shares edges with 4 Ba, and corners with 2 Ba and 8 B. Through its 6 O, 1 Cl and 2 F, Ba1 shares faces with 2 Ba, edges with 1 Na, 2 Ba and 3 B, and corners with 1 Na, 3 Ba and 6 B. Through its 9 O, 1 Cl and 1 F, Ba2 shares faces with 2 Ba, edges with 1 Na, 2 Ba and 6 B, and corners with 3 Ba and 6 B. Through its 3 to 4 O, each B shares edges with 1 to 4 Ba, and corners with 0 to 1 Na, 1 to 4 Ba and 3 to 4 B (B–O–B 119 to 143°).", "The formation energy is relative to bcc Na, bcc Ba, α-rhombohedral B, O₂ molecules, Cl₂ molecules and F₂ molecules.", "The relaxed crystal is itself among the listed phases, one from the Materials Project, and the Materials Project or the COD lists a sample in its space group.", "No moments survive from a start with parallel spins.", "The band gap is direct, at Γ."]}, "run_times": {"relaxation_and_ground_state": ["The learned potential PET-MAD, first guess at the structure, which DFT may not use (72 atoms): 27 s on 4 vCPUs (Intel Xeon).", "r²SCAN single point, 2 runs (72 atoms): 20 s (12 k-points, spin-polarised) and 31 s (54 k-points) on 16 vCPUs (AMD EPYC).", "r²SCAN relaxation (72 atoms, 12 k-points, 6 steps): 22 s on 16 vCPUs (AMD EPYC).", "r²SCAN single point with band energies, 2 runs (72 atoms, 12 k-points): 17 s (bands at 5 k-points) and 41 s (bands at 52 k-points) on 16 vCPUs (AMD EPYC).", "Together these used 37 vCPU-minutes."]}}